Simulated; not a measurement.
{"material": "amorphous Si₆₀Ca₄₀ oxynitride with 41% N", "family": "silicate glasses and oxynitrides", "design": {"base": "Si", "second": "Ca", "second_percent": 40, "third": null, "third_percent": 0, "fourth": null, "fourth_percent": 0, "nitrogen": 41}, "nominal_atomic_percent": {"Ca": 17.18, "N": 23.39, "O": 33.65, "Si": 25.78}, "method": "One cell of this glass, which learned potentials quenched from the melt and DFT then relaxed. One cell's values scatter about the glass's. Springs kept the hot anions from pairing. So fast a quench leaves more disorder than a real glass has, and the composition may really crystallise or unmix. VASP then calculated the cells in r²SCAN+rVV10 at one k-point, without spin. A cell counts as relaxed if no force is over 0.15 eV/Å. A learned potential proposes how the ions follow a strain or a field, and directions in which it slides are pinned. That can leave one cell's modulus a fifth too high. The moduli are Voigt's averages, an upper bound. Neighbours are counted within 1.32 times the cation's usual distance to its three nearest anions, and their means are over the cations. The mean bond length averages each kind of bond's median. The formation energy is from the elements' crystals and molecules, whose runs had their own cutoff and k-meshes, with no correction. The electrons' responses are plain r²SCAN's. The spectrum is of independent electrons on a finer mesh, with the empty bands raised by HSE06's shift. Tauc's line is fitted where α is 30,000 to 200,000 per cm, and no gap is given where it ends well below the cells' lowest transitions. The index is at 633 nm, from ε∞ in a finite field, with that spectrum's dispersion.", "check_against_measurements": {"summary": "Against measurements on dense films and bulk glasses of oxides and oxynitrides, this method's mean error, and its root-mean-square error in a change, were: density 1% low and 5% (45 cases); Young's modulus 18% low and 21% (29 cases); index 1% high and 3% (34 cases); dielectric constant κ 3% low and 37% (76 cases); Tauc gap 13% low and 23% (31 cases, and 1 with no value). Over amorphous materials of all sorts, they were 1% high and 2% for 50 bond lengths, and 1% high and 13% for 53 coordination numbers. No formation energy or thermal conductivity was compared.", "properties": {"density": {"bar": "met", "least_change_taken_as_resolved": "12%"}, "Young's modulus": {"bar": "missed, with an error in a change of 21% (23% among films), against a bar of 11% and 64% for predicting no change", "least_change_taken_as_resolved": "26%"}, "refractive index": {"bar": "missed, with an error in a change of 4.1% among films, against a bar of 3.5% and 19% for predicting no change", "least_change_taken_as_resolved": "7%"}, "dielectric constant κ": {"bar": "missed, with an error in a change of 37% (45% among films), against a bar of 15% and 90% for predicting no change", "least_change_taken_as_resolved": "57%"}, "Tauc gap": {"bar": "missed, with an error in a change of 23%, against a bar of 9% and 39% for predicting no change", "least_change_taken_as_resolved": "26%"}, "mean bond length": {"bar": "missed, with an error in a change of 2.7% among films, against a bar of 2% and 22% for predicting no change", "least_change_taken_as_resolved": "4%"}, "mean coordination number": {"bar": "missed, with an error in a change of 13% (15% among films), against a bar of 10% and 69% for predicting no change", "least_change_taken_as_resolved": "17%"}}}, "atoms_in_the_cell": {"Ca": 18, "N": 24, "O": 34, "Si": 26}, "density_g_per_cm3": 2.95, "youngs_modulus_gpa": 120.822, "mean_coordination": 4.818, "mean_bond_length_angstrom": 2.071, "formation_energy_ev_per_atom": -2.376, "bulk_modulus_gpa": 94.786, "shear_modulus_gpa": 46.919, "failures": [], "structure_from_the_learned_potential": {"cubic_cell_side_angstrom": 10.97, "positions_angstrom": {"Ca": [[5.552, 1.13, 2.125], [7.321, 5.606, 4.627], [9.3, 8.377, 4.988], [4.155, 5.195, 2.925], [8.674, 1.564, 8.755], [1.323, 7.813, 7.085], [6.72, 9.596, 10.309], [0.471, 0.664, 6.587], [6.062, 7.379, 7.589], [2.664, 6.993, 0.013], [3.486, 9.875, 1.634], [6.888, 10.912, 6.632], [2.31, 2.535, 9.702], [4.003, 4.706, 5.983], [8.415, 4.733, 10.454], [0.865, 4.984, 5.047], [2.537, 2.6, 2.741], [10.379, 7.324, 10.281]], "N": [[2.977, 0.423, 6.172], [9.661, 1.364, 4.197], [9.979, 8.139, 7.261], [1.527, 9.943, 8.148], [4.726, 7.09, 1.412], [5.598, 9.252, 5.331], [2.698, 9.282, 4.649], [7.22, 7.398, 0.756], [7.87, 2.482, 6.154], [10.673, 2.88, 6.451], [9.786, 8.306, 1.658], [0.828, 0.776, 10.067], [3.62, 0.595, 3.141], [5.704, 5.052, 10.562], [4.062, 0.531, 8.362], [7.935, 10.175, 4.413], [7.244, 7.706, 3.336], [1.098, 9.044, 10.948], [5.76, 9.588, 2.402], [7.054, 2.723, 0.408], [5.782, 4.084, 4.607], [4.841, 2.811, 9.773], [0.09, 0.072, 1.848], [0.953, 2.784, 0.919]], "O": [[6.647, 0.672, 9.05], [0.176, 4.653, 2.749], [4.912, 0.233, 10.962], [9.336, 10.874, 7.246], [2.682, 4.22, 4.197], [0.617, 7.376, 4.783], [0.013, 9.829, 4.282], [1.31, 0.953, 4.288], [4.178, 6.931, 5.202], [2.121, 5.666, 6.914], [7.941, 6.722, 6.39], [9.042, 3.237, 2.018], [3.226, 2.967, 7.39], [9.489, 1.576, 0.102], [1.329, 6.685, 9.153], [5.376, 5.135, 7.819], [9.298, 3.617, 8.802], [6.779, 1.612, 3.99], [7.614, 9.18, 8.244], [4.596, 3.273, 1.572], [9.295, 4.148, 4.459], [8.636, 6.466, 9.014], [5.359, 7.684, 9.775], [1.422, 8.651, 2.442], [5.355, 1.787, 6.208], [8.725, 5.803, 2.521], [10.532, 5.22, 0.278], [3.71, 8.832, 7.103], [0.876, 4.073, 8.629], [10.206, 5.461, 7.083], [3.217, 4.947, 9.36], [2.159, 5.22, 1.174], [8.034, 0.739, 2.066], [10.008, 9.687, 9.469]], "Si": [[2.84, 0.099, 4.48], [0.727, 10.126, 9.654], [1.891, 5.346, 8.453], [0.209, 9.266, 1.428], [0.732, 4.47, 1.124], [1.239, 8.651, 4.059], [8.122, 0.691, 3.731], [0.152, 1.35, 0.521], [8.45, 7.397, 2.012], [5.163, 1.075, 9.582], [4.812, 4.467, 9.134], [4.096, 8.511, 5.445], [9.136, 6.674, 7.495], [5.749, 6.709, 0.038], [9.223, 9.441, 8.02], [6.428, 2.711, 5.247], [8.34, 2.062, 1.149], [9.565, 4.455, 2.881], [3.928, 1.616, 6.969], [5.568, 3.442, 0.299], [10.934, 0.386, 3.542], [6.042, 7.976, 2.036], [10.432, 3.947, 7.74], [3.06, 10.306, 7.581], [6.557, 9.312, 3.947], [9.348, 2.683, 5.411]]}}, "structure_relaxed_by_dft": {"cubic_cell_side_angstrom": 10.948, "positions_angstrom": {"Ca": [[5.543, 1.118, 2.125], [7.281, 5.597, 4.615], [9.281, 8.338, 4.963], [4.111, 5.221, 2.922], [8.661, 1.563, 8.751], [1.32, 7.791, 7.05], [6.717, 9.571, 10.274], [0.481, 0.677, 6.59], [6.045, 7.37, 7.57], [2.666, 6.986, 0.002], [3.482, 9.853, 1.611], [6.882, 10.91, 6.624], [2.309, 2.531, 9.673], [3.996, 4.679, 5.966], [8.393, 4.724, 10.442], [0.854, 4.971, 5.044], [2.542, 2.602, 2.735], [10.362, 7.311, 10.257]], "N": [[2.976, 0.409, 6.16], [9.646, 1.373, 4.19], [9.963, 8.127, 7.247], [1.515, 9.908, 8.12], [4.713, 7.099, 1.401], [5.594, 9.23, 5.351], [2.686, 9.25, 4.656], [7.209, 7.401, 0.749], [7.843, 2.466, 6.14], [10.649, 2.88, 6.447], [9.778, 8.295, 1.654], [0.828, 0.778, 10.031], [3.603, 0.588, 3.125], [5.706, 5.043, 10.539], [4.043, 0.527, 8.354], [7.936, 10.152, 4.426], [7.244, 7.704, 3.337], [1.114, 9.03, 10.922], [5.733, 9.578, 2.437], [7.038, 2.699, 0.403], [5.755, 4.063, 4.564], [4.833, 2.802, 9.752], [0.109, 0.079, 1.843], [0.963, 2.787, 0.912]], "O": [[6.633, 0.665, 9.028], [0.176, 4.637, 2.748], [4.9, 0.224, 10.947], [9.334, 10.869, 7.237], [2.664, 4.215, 4.195], [0.603, 7.342, 4.761], [0.012, 9.8, 4.263], [1.307, 0.951, 4.297], [4.178, 6.905, 5.151], [2.13, 5.655, 6.893], [7.922, 6.711, 6.371], [9.018, 3.224, 2.026], [3.198, 2.96, 7.38], [9.479, 1.578, 0.101], [1.324, 6.681, 9.128], [5.377, 5.119, 7.793], [9.264, 3.619, 8.79], [6.752, 1.586, 3.987], [7.6, 9.165, 8.217], [4.58, 3.268, 1.57], [9.266, 4.157, 4.464], [8.607, 6.456, 9.0], [5.341, 7.672, 9.745], [1.431, 8.626, 2.43], [5.335, 1.792, 6.202], [8.697, 5.791, 2.507], [10.514, 5.218, 0.278], [3.7, 8.784, 7.098], [0.875, 4.063, 8.622], [10.196, 5.46, 7.073], [3.218, 4.945, 9.346], [2.163, 5.226, 1.188], [8.021, 0.724, 2.064], [9.985, 9.665, 9.46]], "Si": [[2.832, 0.088, 4.471], [0.729, 10.104, 9.627], [1.892, 5.337, 8.435], [0.219, 9.256, 1.418], [0.738, 4.468, 1.125], [1.236, 8.623, 4.046], [8.112, 0.687, 3.734], [0.165, 1.35, 0.515], [8.437, 7.393, 2.006], [5.147, 1.069, 9.565], [4.811, 4.457, 9.114], [4.095, 8.484, 5.431], [9.116, 6.667, 7.48], [5.741, 6.702, 0.036], [9.212, 9.43, 8.003], [6.406, 2.703, 5.229], [8.327, 2.049, 1.149], [9.538, 4.45, 2.878], [3.909, 1.607, 6.96], [5.559, 3.434, 0.301], [10.914, 0.389, 3.538], [6.027, 7.974, 2.042], [10.41, 3.946, 7.733], [3.056, 10.269, 7.57], [6.55, 9.295, 3.965], [9.324, 2.684, 5.408]]}}, "run_times": ["melt and quench on the learned potential PET-MAD-S 1.6 (with VASP's single points, to correct its pressure), 6 runs (102 to 103 atoms): 4,153 to 19,185 s each on 4 vCPUs (AMD EPYC, Intel Xeon).", "r²SCAN+rVV10 relaxation in VASP, 6 runs (102 to 103 atoms): 255 to 511 s each on 16 vCPUs (AMD EPYC, Intel Xeon).", "r²SCAN response to a field in VASP, 4 runs (102 to 103 atoms): 1,104 to 1,558 s each on 16 vCPUs (AMD EPYC, Intel Xeon).", "r²SCAN+rVV10 force constants in VASP, 4 runs (102 to 103 atoms): 456 to 734 s each on 16 vCPUs (AMD EPYC, Intel Xeon).", "r²SCAN+rVV10 elastic constants in VASP, 6 runs (102 to 103 atoms): 678 to 1,160 s each on 16 vCPUs (AMD EPYC, Intel Xeon).", "HSE06 levels in VASP, 4 runs (102 to 103 atoms): 168 to 274 s each on 16 vCPUs (AMD EPYC).", "r²SCAN optical spectrum in VASP, 4 runs (102 to 103 atoms): 531 to 873 s each on 16 vCPUs (AMD EPYC, Intel Xeon)."]}